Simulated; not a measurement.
{"formula": "MoMnRh2", "space_group": "I4/mmm", "property": "Bader charges", "method": {"name": "r²SCAN, with Bader's analysis of the density", "program": "our DFT code", "known_error": "In our tests on over 100 crystals, our DFT code's and VASP's mean charges of an element differed by 0.01 e in the median, and by about 0.3 e at most, in perchlorates, where our DFT code's match a calculation with all the electrons."}, "notes": ["A Bader charge is not an oxidation state: in a salt it's usually smaller, and in an alloy it also counts how the atoms share the space.", "Our own script averages the atoms' charges, and gives any maximum of the density on a bond between two like atoms of a non-metal or metalloid to those atoms.", "Electrons between the atoms, as in an electride, count as an atom's unless the density has a maximum there.", "The remaining notes are on the crystal's structure and ground state.", "r²SCAN can give a metal moments that are too large, or that the real one lacks, and can choose the wrong order."], "structure": {"cell": {"a": 3.889, "c": 7.471}, "sites": [["Mo", "2a", 0, 0, 0], ["Mn", "2b", 0, 0, 0.5], ["Rh", "4d", 0, 0.5, 0.25]], "relaxed_in": "r²SCAN", "starting_structure": "a calculated one from the Alexandria database"}, "values": {"mean_charges_e": {"Mo": 0.73, "Mn": 0.67, "Rh": -0.7}, "mean_basin_volumes_Å3": {"Mo": 13.8, "Mn": 10.5, "Rh": 16.1}}, "ground_state": {"method": "r²SCAN", "program": "our DFT code", "energy_above_hull_meV_per_atom": 62, "magnetic_order": "antiferromagnetic"}, "run_times": {"this_property": ["Our DFT code, r²SCAN single point with Bader charges (8 atoms, 810 k-points, spin-polarised): 45 s on 4 vCPUs (AMD EPYC)."]}}